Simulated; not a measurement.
{"step": "SiH2Cl2* → SiH2Cl* + Cl*", "face": "C54-TiSi₂(111)", "about": "Part of a network of reactions for the thermal atomic layer deposition of TiSi2 on itself. The slab was cut from the crystal at rev-vdW-DF2's lattice (a = 4.805, b = 8.267, c = 8.541 Å), and is 6.9 Å thick, with its lowest 42% of atoms held and Si outermost. In rev-vdW-DF2 it had the lowest surface energy of 26 endings of 9 low-index faces that aren't polar, each in its smallest cell, at chemical potentials midway between those of the film's equilibria with its two neighbouring solids. In rev-vdW-DF2's tests of this slab with Cl, CO and an adatom, a finer k-mesh than the energies' moved an energy of adsorption by up to 0.01 eV (1.1%), a wider cell (where the site was the same) by 0.006 eV (0.5%), and more held layers by 0.04 eV (3.5%), where the percentages are of those energies' mean size. The film is taken to be this form of the crystal, though it may grow in another, or be amorphous.", "method": "Plane-wave PAW DFT in our DFT code. rev-vdW-DF2 made the structures and vibrations, from starts that learned potentials proposed, and r²SCAN+rVV10, optB88-vdW and RPBE are single points on those structures. optB88-vdW is close kin to rev-vdW-DF2, so their agreement shows little, and RPBE has no dispersion, so it binds large fragments too weakly. A star marks what is adsorbed. Each fragment is alone in its cell on a clean face, where a film that grows is crowded and rough. Energies are electronic, with no zero-point energy unless they say so. The slab is Ti24Si48, with its lowest 30 atoms held, in a cell of 1.36 nm² by 25 Å, with a dipole correction. Its k-mesh is 2×2 shifted for structures and 3×3 for energies, which are extrapolated from a Gaussian smearing of 0.2 eV. Each energy had a search for lower electronic states. rev-vdW-DF2's also tested for a magnet, and the other methods have spin only where it found one. Wavenumbers are with the slab held still, so by the reduced mass the stretch of a bond to one of its atoms is too low, by up to about half where that atom is much the lighter. Reactants and products are each at their lowest found, and apart, from runs that aren't among those timed here. For a metal complex that any cycle doses, a whole silane, H2, O2, O3 and N2O, that is only among the forms in which it lands from the gas. Free molecules and solids were relaxed in rev-vdW-DF2 too, in cells and meshes of their own, and each method has one cutoff for them and the slab. Atoms count as bonded within 1.22 times the sum of their covalent radii plus 0.1 Å, and hollows of different stacking aren't told apart.", "search": "The learned potential PET-MAD began 18 scans and 40 guesses with the bonds half made, and refined the lowest, which it also tried at 24 other places. Another learned potential climbed from 32 copies of the lowest tops. DFT tried 2 of the lowest paths, and a lower one may exist. Moves between sites and conformers are taken to be faster than the step. One calculator jumped between all these structures, which is the likely cause of any warning on its trajectory's energy.", "known_errors": ["Against 15 barriers of small molecules on Ru, Rh, Ir and NiAl, derived from measurements (three are those of functionals that match molecular beams, one of them RPBE), the mean absolute error was 0.41 eV (46% of the mean size) in rev-vdW-DF2, 0.50 (55%) in r²SCAN+rVV10, 0.35 (39%) in optB88-vdW and 0.16 (18%) in RPBE. On average rev-vdW-DF2 put the 7 from the gas 0.56 eV (77%) too low, the 5 splittings on the surface 0.29 eV (31%) too low and the 3 recombinations 0.28 eV (22%) too high. In rev-vdW-DF2, 29 differences between them of over 0.2 eV (0.87 on average) were 58% off, and 86% had the right sign. So rev-vdW-DF2 missed our pass mark (0.2 eV and 25%, with differences under 50% off and 85% right in sign). RPBE met it. Trends between faces are barely tested. No measured case had a halogen, a precursor or a large ligand, or was on Mo or a silicide.", "A random 162 steps were searched again on PET-MAD alone, about three times as hard and from another seed. In rev-vdW-DF2 its top was over 0.1 eV lower (about 14% of a typical barrier) in 24, and that much higher in 11. Only 10 of the lower ones were converged saddles that lead to the products, and those were at most 0.5 eV lower.", "As a test of the program alone, VASP made r²SCAN+rVV10 single points on the same structures for 1099 steps of smaller fragments without spin. Its barriers differed from our DFT code's by a mean 0.004 eV (0.6% of their mean size), and by at most 0.03."], "outcome": "On the lowest proposed path DFT couldn't converge this step's saddle, so the barrier is only an estimate, which may be too high or too low. The top is no stationary point: DFT relaxed it with its reacting coordinates held where PET-MAD's path was highest, and with springs on any other bond within the adsorbate that was about to part. ", "reaction_energy_eV": {"rev-vdW-DF2": -0.31, "r²SCAN+rVV10": -0.25, "optB88-vdW": -0.33, "RPBE": -0.28, "range": "0.08 eV, 27% of their mean size (0.08 eV without RPBE)", "signs": "agree"}, "in_rev-vdW-DF2": {"apart": {"SiH2Cl2*": "Si to 2 Si and 1 Ti; H to 1 Si and 1 Ti", "Cl*": "Cl to 1 Si and 1 Ti", "SiH2Cl*": "Si to 2 Si and 1 Ti"}, "at_the_top": {"bonds_to_the_slab_Å": {"Si2–Ti(s)": [2.57], "Si2–Si(s)": [2.67, 2.72], "H3–Ti(s)": [1.81], "Cl5–Si(s)": [2.46]}, "own_bonds_Å": {"Cl1–Si2": 2.1, "Si2–H3": 1.77, "Si2–H4": 1.5, "Si2–Cl5": 2.39}, "bader_charge_e": -0.68, "bader_charges_e": {"Cl1": -0.73, "Si2": 1.76, "H3": -0.44, "H4": -0.62, "Cl5": -0.65}, "work_function_eV": {"clean": 4.68, "with_it": 5.09}, "d_band_centre_of_the_bonded_atoms_when_clean_eV": 1.13, "largest_move_of_a_slab_atom_Å": 0.18, "wavenumbers_cm-1": "50i 38 66 83 135 165 243 255 296 471 727 763 805 1473 2088", "structure_Å": "Cl1 0.00 0.00 2.87; Si2 0.59 1.39 1.41; H3 -1.07 1.22 0.82; H4 2.02 1.60 1.77; Cl5 0.07 3.46 2.49; Ti(s) -0.54 1.51 -0.89; Si(s) 1.33 -0.11 -0.67; Si(s) 0.55 3.77 0.10"}}, "notes": ["In RPBE the reactant lies above the free molecule at this structure, so that method's rates here mean little."], "run_times": ["a search for a fragment's poses with the learned potential PET-MAD (77 atoms): 497 s on 16 vCPUs (AMD EPYC).", "a search for a step's saddles with the learned potential PET-MAD (77 atoms): 1,025 s on 16 vCPUs (AMD EPYC).", "rev-vdW-DF2 search for a saddle and its ends in our DFT code, with the learned potential PET-MAD choosing the steps, 2 runs (77 atoms): 352 to 658 s each on 16 vCPUs (AMD EPYC).", "rev-vdW-DF2 relaxation of a slab in our DFT code (72 atoms): 25 s on 16 vCPUs (AMD EPYC).", "rev-vdW-DF2 single point on a slab in our DFT code, with a search for lower electronic states, 3 runs (72 to 77 atoms): 14 to 291 s each on 16 vCPUs (AMD EPYC).", "r²SCAN+rVV10 single point on a slab in our DFT code, with a search for lower electronic states, 2 runs (72 to 77 atoms): 85 to 163 s each on 16 vCPUs (AMD EPYC, Intel Xeon).", "optB88-vdW single point on a slab in our DFT code, with a search for lower electronic states, 2 runs (72 to 77 atoms): 27 to 51 s each on 16 vCPUs (AMD EPYC).", "RPBE single point on a slab in our DFT code, with a search for lower electronic states, 2 runs (72 to 77 atoms): 19 to 35 s each on 16 vCPUs (AMD EPYC).", "searches for saddles and their ends with a learned potential, and not DFT (77 atoms): 8 s on one shared H100.", "rev-vdW-DF2 force constants of an adsorbate by finite differences in our DFT code (77 atoms): 525 s on 16 vCPUs (AMD EPYC)."]}